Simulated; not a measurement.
{"formula": "Sc6RhIn5", "space_group": "Cmmm", "property": "optical response and colour of a metal", "method": {"name": "r²SCAN", "program": "dft", "known_error": "In our tests on 21 metals, its reflectance near 633 nm missed the measured one by 4 percentage points in the median, but by 19 to 28 in copper, TiN and AuAl₂, and in an earlier test by 38 in VN."}, "notes": ["The spectrum is that of independent particles, without local fields or spin–orbit coupling. The free electrons' damping isn't calculated, but taken as 0.1 eV. The transitions between bands are smeared by 0.1 eV, and their lifetimes, which would smooth peaks and dips, are left out.", "A reflectance is a flat surface's at normal incidence, and the colour is that of its mirror reflection in daylight. They and ε are means over polarisations. The film is free-standing and has that mean ε, and the sunlight is AM1.5G. The sphere is far smaller than the wavelength, and a value for a range is a mean over photon energy.", "The lowest plasmon is taken as the first energy at which ε₁ rises through zero with an ε₂ under 2, or under 5 if that zero is sharp. The strongest peak of energy loss can lie far higher. Over 8 eV ε₁ often grazes zero, so the plasmon can be many eV wide, and another zero could have counted. Its energy hasn't been tested against measurement."], "structure": {"cell": {"a": 4.984, "b": 14.886, "c": 6.893}, "sites": [["Sc", "4k", 0, 0, 0.2388], ["Sc", "8n", 0, 0.3435, 0.2389], ["Rh", "2b", 0.5, 0, 0], ["In", "2c", 0.5, 0, 0.5], ["In", "4i", 0, 0.1691, 0], ["In", "4j", 0, 0.1735, 0.5]], "relaxed_in": "r²SCAN", "starting_structure": "a calculated one from the Alexandria database"}, "values": {"unscreened_plasma_energy_of_free_electrons_eV": 2.17, "least_unscreened_plasma_energy_over_polarisations_eV": 1.94, "polarisation_of_plasmon_and_onset": "along a", "lowest_plasmon_eV": 12.71, "interband_onset_eV": null, "reflectance_percent": {"450 nm": 48, "550 nm": 49, "633 nm": 52, "650 nm": 52}, "permittivity_at_633_nm": {"ε1": 0.51, "ε2": 18}, "interband_ε2": {"0.5 eV": 59, "0.75 eV": 43, "1 eV": 36, "1.25 eV": 35, "1.5 eV": 25, "2 eV": 18, "3 eV": 15, "5 eV": 10}, "colour_CIELAB": {"L*": 75, "a*": 2, "b*": 1, "C*": 3}, "sunlight_absorbed_by_an_opaque_piece_percent": 45, "daylight_through_a_10_nm_film_percent": 27, "width_of_hyperbolic_range_eV": 0.0, "absorption_of_a_small_sphere_in_water_um2_per_um3": {"400 to 700 nm": 15, "700 to 1350 nm": 5.2}, "mean_interband_ε2_from_800_to_2500_nm": 38}, "ground_state": {"method": "r²SCAN", "program": "dft", "energy_above_hull_meV_per_atom": 71, "magnetic_order": "none"}, "notes_on_the_results": {"notes": ["The free electrons' plasma energy is 2.17 eV (2.3 along a, 1.9 along b and 2.2 along c). The plasmon is given for light polarised along a, where the crystal conducts best. That polarisation's ε₁ first rises through zero at 0.65 eV, but with an ε₂ of 42 that is too damped to count as a plasmon. The lowest zero that is sharp, or has little loss, is the plasmon at 12.71 eV.", "For light polarised along a, the ε₂ of the transitions between bands is already over 1 at 0.3 eV, the lowest energy that is looked at, so no onset is given. A clear window, in which it stays under 1 just above the plasmon, is looked for only where the plasmon lies under 5 eV.", "At 633 nm, by axis, ε is 1.2 + 18i along a, 0.41 + 18i along b and −0.11 + 19i along c. Depending on the polarisation, it reflects 51% along a, 51% along b and 53% along c, a contrast of 3 points by the unrounded values.", "The absorption of a small sphere of it in water has no strong, clear peak between 0.5 and 5 eV, but rises to 52 μm² per μm³ by 5 eV. The sphere's plasmon needs ε₁ near −3.5 and a small ε₂.", "From 2.88 eV to 3.25 eV, ε₁ is negative for one polarisation and positive for another, and that is the widest of several such stretches. But to count as hyperbolic it has to be larger in size than ε₂ in both, and no such range is 0.05 eV wide. Within that stretch it comes nearest at 3.00 eV, where ε is 0.08 + 15i along a, 1.1 + 16i along b and −0.48 + 15i along c."]}, "run_times": {"this_property": ["r²SCAN single point with independent-particle optics (12 atoms, 240 k-points, 120-point k-mesh for the optics, 183 bands, k·p interpolation between the k-points): 4.7 min on 4 vCPUs (Intel Xeon)."]}}